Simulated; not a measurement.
{"formula": "Cu2HgGeSeS3", "space_group": "Cm", "property": "Bader charges", "method": {"name": "r²SCAN, with Bader's analysis of the density", "program": "our DFT code", "known_error": "In our tests on over 100 crystals, our DFT code's and VASP's mean charges of an element differed by 0.01 e in the median, and by about 0.3 e at most, in perchlorates, where our DFT code's match a calculation with all the electrons."}, "notes": ["A Bader charge is not an oxidation state: in a salt it's usually smaller, and in an alloy it also counts how the atoms share the space.", "Our own script averages the atoms' charges, and gives any maximum of the density on a bond between two like atoms of a non-metal or metalloid to those atoms.", "The values leave out spin–orbit coupling.", "The remaining notes are on the crystal's structure and ground state.", "The ground state's two gaps alone don't show whether spin–orbit coupling has inverted the bands.", "r²SCAN puts Cu's and Ag's filled d levels too high, so such a compound's gap is typically 0.6 to 1.1 eV too narrow, and can close."], "structure": {"cell": {"a": 7.894, "b": 7.878, "c": 6.595, "beta": 126.22}, "sites": [["Cu", "4b", 0, 0.2351, 0], ["Hg", "2a", 0.4913, 0, 0.4837], ["Ge", "2a", 0.9817, 0, 0.4805], ["Se", "2a", 0.355, 0, 0.7648], ["S", "2a", 0.894, 0, 0.7505], ["S", "4b", 0.3546, 0.2751, 0.2156]], "relaxed_in": "r²SCAN", "starting_structure": "a calculated one from the Open Quantum Materials Database"}, "values": {"mean_charges_e": {"Cu": 0.52, "Hg": 0.54, "Ge": 1.25, "Se": -0.56, "S": -0.76}, "mean_basin_volumes_Å3": {"Cu": 14.2, "Hg": 24.2, "Ge": 14.3, "Se": 27.1, "S": 23.8}}, "ground_state": {"method": "r²SCAN", "program": "our DFT code", "energy_above_hull_meV_per_atom": 24, "magnetic_order": "none"}, "run_times": {"this_property": ["Our DFT code, r²SCAN single point with Bader charges (8 atoms, 245 k-points): 20 s on 4 vCPUs (AMD EPYC)."]}}